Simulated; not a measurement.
{"formula": "KGd(CO3)F2", "space_group": "Fddd", "property": "relaxed structure and formation energy", "method": {"name": "r²SCAN", "program": "dft", "known_error": "On oxides and halides in our tests, it missed measured formation enthalpies by 0.07 eV per atom and volumes by 1% on average. Its competing phases and elements may have used one too. Put on one zero, their energies agreed within 0.13 meV per atom in nine of ten, but about one magnetic run in fifty ended in another state."}, "notes": ["A learned potential took the relaxation's first steps, and DFT finished it. No distortion of lower symmetry was looked for, except any that an order of spins or orbitals brings, so the crystal may be unstable against one.", "The hull is built from a list of measured and predicted phases of these elements, in the same method. Most of those were relaxed by a learned potential and then loosely by DFT, which in a few left the potential's cell as it was.", "A label such as O1 counts that element's sites, in the structure's order.", "Our list of phases has no other structure of this formula, so none was compared.", "The gap in r²SCAN is typically 20 to 30% too narrow, by our tests.", "r²SCAN can choose the wrong magnetic order, or give one to a crystal that really has none."], "caution": "Some of these results are doubtful; see the notes after them.", "values": {"formation_energy_eV_per_atom": -2.931, "energy_above_hull_meV_per_atom": 0, "cohesive_energy_eV_per_atom": 5.78, "band_gap_eV": 4.44, "gap_is_direct": false, "least_direct_gap_eV": 4.52, "density_g_per_cm3": 4.59, "volume_Å3_per_atom": 13.31, "magnetic_order": "ferromagnetic", "kind_of_order_is_decided_in_this_method": false, "net_moment_μB_per_formula_unit": 7.0, "dimensions_of_bonding": 3, "is_polar": false, "nearest_neighbours_Å": {"C–O": 1.28, "Gd–F": 2.27, "K–F": 2.53}, "neighbours": {"K": "4 F (2 at 2.53 and 2 at 2.98 Å) and 4 O (2 at 2.81 and 2 at 2.88 Å) [2 more O at 3.52 Å]", "Gd": "4 F (2 at 2.27 and 2 at 2.34 Å) and 4 O (2 at 2.39 and 2 at 2.45 Å)", "C": "3 O (2 at 1.28 and 1 at 1.30 Å)", "O1": "1 C at 1.30 Å and 2 Gd at 2.45 Å", "O2": "1 C at 1.28 Å, 1 Gd at 2.39 Å and 2 K at 2.81 and 2.88 Å", "F": "2 Gd at 2.27 and 2.34 Å and 2 K at 2.53 and 2.98 Å"}, "shortest_distances_of_other_pairs_Å": {"K–K": 3.6, "Gd–Gd": 3.8, "K–Gd": 3.96}, "lowest_mixture_of_other_formulas": [{"formula": "KGd(CO3)2", "space_group": "C2/c", "share_of_atoms": 0.625, "formation_energy_eV_per_atom": -2.293, "structure_is_from": "the Materials Project"}, {"formula": "KGdF4", "space_group": "Pnma", "share_of_atoms": 0.375, "formation_energy_eV_per_atom": -3.976, "structure_is_from": "the Materials Project"}], "energy_above_that_mixture_meV_per_atom": -7}, "measured": ["Measured at an unlisted temperature: a = 7.006 Å, b = 11.181 Å and c = 21.865 Å (Mercier et al., Journal of Alloys and Compounds, 1995; COD 1000395). The relaxed volume is 0.6% smaller. In the measured cell, the relaxed fractional coordinates put every atom within 0.02 Å of its measured place.", "Measured: volume 13.38 Å³/atom (diffraction)."], "structure": {"origin_choice": 2, "cell": {"a": 6.992, "b": 11.133, "c": 21.879}, "sites": [["K", "16g", 0.125, 0.125, 0.0428], ["Gd", "16f", 0.125, 0.4423, 0.125], ["C", "16g", 0.125, 0.125, 0.503], ["O", "16g", 0.125, 0.125, 0.5625], ["O", "32h", 0.035, 0.3755, 0.0255], ["F", "32h", 0.0605, 0.0197, 0.8909]], "relaxed_in": "r²SCAN", "before_relaxation": {"source": "a measured one from the Crystallography Open Database", "space_group": "Fddd", "origin_choice": 2, "cell": {"a": 7.006, "b": 11.181, "c": 21.865}, "sites": [["K", "16g", 0.125, 0.125, 0.0425], ["Gd", "16f", 0.125, 0.4424, 0.125], ["C", "16g", 0.125, 0.125, 0.503], ["O", "16g", 0.125, 0.125, 0.5627], ["O", "32h", 0.0349, 0.3742, 0.0256], ["F", "32h", 0.0606, 0.0208, 0.891]]}}, "notes_on_the_results": {"notes": ["The lowest orders that were compared lie within 1 meV per magnetic atom of each other, so in this method the crystal would order only below about 10 K, if at all, unless other pairs of spins couple more strongly.", "Through its 4 O and 4 F, Gd shares edges with 3 Gd, and corners with 4 C. Through its 3 O, C shares corners with 4 Gd. That count leaves out K.", "The formation energy is relative to bcc K, ferromagnetic hcp Gd, graphite, O₂ molecules and F₂ molecules.", "The relaxed crystal is itself among the listed phases, one from the Materials Project, and the Materials Project or the COD lists a sample in its space group.", "The magnetic order is undecided, since the lowest states are too close to rank with confidence.", "The gap depends on the order: in r²SCAN and on the same k-points, another state, with opposed spins and no net moment, has a gap that is 0.11 eV wider.", "The band gap runs from the top of the valence bands at a point near k = (0, 0, 0.67) in the majority spin to the bottom of the conduction bands at Γ in the other. At their nearest, the two edges' k-points lie 0.19 Å⁻¹ apart. The least direct gap within one spin lies at a point near k = (0, 0, 0.44). Here k is in the reciprocal axes of the conventional cell."]}, "run_times": {"relaxation_and_ground_state": ["The learned potential PET-OMat, first guess at the structure, which DFT may not use (32 atoms): 12 s on 4 vCPUs (AMD EPYC).", "r²SCAN single point, 4 runs (32 atoms, 24 k-points, spin-polarised): from 32 s to 44 s (both of those: light settings) on 4 vCPUs (AMD EPYC), summing to 2.6 min.", "r²SCAN single point, 10 runs (spin-polarised): from 11 s (32 atoms, 24 k-points, light settings) to 59 s (32 atoms, 96 k-points) on 16 vCPUs (AMD EPYC), summing to 4.9 min.", "r²SCAN relaxation (32 atoms, 24 k-points, spin-polarised, 7 steps): 22 s on 16 vCPUs (AMD EPYC).", "r²SCAN single point with band energies, 2 runs (32 atoms, 96 k-points, spin-polarised): 32 s (bands at 19 k-points) and 46 s (bands at 55 k-points) on 16 vCPUs (AMD EPYC).", "Together these used 1.9 vCPU-hours."]}}